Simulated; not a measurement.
{"property": "XPS core-level shifts at a defect", "host": "zinc-blende GaAs", "formula": "GaAs", "space_group": "F-43m", "defect": "As on a site of Ga next to Zn on a site of Ga", "symbol": "As_Ga–Zn_Ga(+1)", "charge": 1, "series": ["Core-level shifts of Zn in zinc-blende GaAs", "Core-level shifts of the host's atoms around a guest on a site of Ga next to As on a site of Ga in zinc-blende GaAs"], "method": "Every value is calculated by DFT, and not measured, in the plane-wave PAW program VASP 6.6.1. The cell has 216 sites, on a lattice from r²SCAN in our DFT code, with one mean-value k-point, a cutoff of 410 eV, a finer grid for the density than usual and the PAW files As_GW, Ga_GW and Zn. The Ga that gets a hole has Ga_d_GW instead, whose d shell is in the valence, both with the hole and without, but not in the relaxation or the table of atoms. The start is the lowest state of this charge in an earlier search of many sites, shapes and spins, in r²SCAN and HSE06. Its relaxation is in the meta-GGA r²SCAN, as a closed shell. That state's bonds, charges and core levels are used to choose at most three atoms, within 5.5 Å of the defect. On that structure, r²SCAN, the screened hybrid HSE06 and the GGA PBEsol give each one's binding energy as the difference of two total energies (ΔSCF), without and with a whole core hole. Its electron leaves the cell, the valence electrons relax, and the atoms and the other core electrons are held. The hole has no spin, and there is no spin–orbit coupling. Such an energy holds a constant of the PAW file, so only its shift is given, from a reference in the same supercell. Our own code aligns each cell with the perfect one by its far atoms' core levels, and takes out the potential of a charged defect's images, as Kumagai and Oba's point charges (Phys. Rev. B 89, 195205) in the crystal's calculated static permittivity. Bader charges are from critic2, with the smooth valence density summed in the whole density's basins, so they can differ from all-electron ones. The warm-ups start from neutral atoms' density, which in a charged cell draws a harmless warning from VASP's mixer (BRMIX).", "definitions": "A positive shift is to a higher binding energy. It's that between two peaks of one sample, with one Fermi level, in the limit of few defects. A defect that moves the Fermi level also moves all the peaks together, which isn't counted. A charged defect's own potential is counted, with no screening by free carriers or by a nearby defect of the other sign. The initial-state part is from the Kohn–Sham core level in the ground state, and the screening part is the rest, which is negative where the electrons screen the hole better than at the reference. The final state is the one that an SCF with a closed shell reached, and there are no satellites, widths or intensities. Few atoms lie beside a dilute defect, so a shift doesn't show that its peak could be seen. A small v is a vacancy.", "lab_check": "This method missed its lab check, whose mark was a mean miss of 25%. On 36 shifts of a host's atom with one or two known bonds changed, r²SCAN's mean miss was 0.63 eV, or 56% of the measured shifts' mean size (59% in HSE06 and 52% in PBEsol). Of the 34 that were measured at 0.3 eV or more, it gave 33 the right sign and 1 almost no shift, but it gave the smaller shift of Si–H in silicon the wrong sign. All are lines of O, C, Si, Ge or As, so no metal's line was checked, and none was measured at a lone defect in a bulk crystal. They are of the same bond at a surface, at an interface or in a film, where its strain, screening and charge differ. Our shift was too large in 13 of the 14 where our defect was charged (mostly O–H), and too small in 15 of the 22 where it was neutral. On 6 shifts between two forms of a guest, mostly in heavily doped or implanted samples, r²SCAN's mean miss was 2.55 eV (89%), with every sign right. Most of that miss is from two shifts in SiO₂ between forms of opposite charge, which it made about 2.5 times too large.", "known_error": "In our tests in r²SCAN, a cell about twice as large moved 35 shifts at 16 charged defects by a mean 0.02 eV (1.5% of their mean size) and at most 0.08, and 12 shifts at 6 neutral ones by a mean 0.04 eV (6%) and at most 0.15, at a deep defect in silicon. A cutoff of 600 eV with harder PAW files for the light elements moved 20 shifts by a mean 0.01 eV (0.7%). Like atoms' core levels in the perfect cells differ by up to 0.04 eV, and mostly by under 0.01, so a shift of under 0.1 eV means little. Searching 61 defects again, with three times the random moves, found a lower state at 7 of their 183 stable charges (4%).", "notes": ["With one k-point, atoms that should be alike beside a deep defect in silicon can differ in their places and shifts, and the most shifted of them is the one given. This host's narrow gap probably gives it the same error.", "This PAW file for As freezes the shallow 3d shell that holds the hole, which can put its shifts off, above all beside O or F. "], "lines": [{"line": "Zn 2p", "atom": "Zn2", "which": "the defect's own Zn", "neighbours_in_r²SCAN": "4 As at 2.42 to 2.48 Å", "Bader_charge_in_r²SCAN_e": 0.55, "against": "the line of Zn_Ga(-1) in the same crystal", "shift_eV": {"r²SCAN": 0.55, "HSE06": 0.56, "PBEsol": 0.52}, "agreement_between_methods": "The three methods agree on the sign. They span 0.04 eV, or 7% of their mean size.", "parts_in_r²SCAN_eV": {"initial_state": 0.59, "screening": -0.04}, "alignment_and_images_included_in_r²SCAN_eV": 0.34, "reference_sites_in_r²SCAN": [{"neighbours": "4 As at 2.44 Å", "Bader_charge_e": 0.55}]}, {"line": "As 3d", "atom": "As1", "which": "part of the defect itself, on no site of As's own or sharing one", "neighbours_in_r²SCAN": "4 As at 2.47 to 2.49 Å", "Bader_charge_in_r²SCAN_e": 0.07, "against": "the line of As in the perfect crystal", "note": "With the hole the lowest empty level lies only 0.05 eV in r²SCAN above the highest filled one, at this k-point, and the far atoms feel only part of the charge that they do of a hole in the perfect crystal (68% in r²SCAN). So some charge may have fallen towards that hole, or another final state may lie close by, and this shift is less sure.", "shift_eV": {"r²SCAN": 2.14, "HSE06": 2.22}, "no_value": {"PBEsol": "With the core hole, a level was partly filled."}, "agreement_between_methods": "The two methods agree on the sign. They span 0.08 eV, or 4% of their mean size.", "parts_in_r²SCAN_eV": {"initial_state": 2.39, "screening": -0.25}, "alignment_and_images_included_in_r²SCAN_eV": 0.15, "reference_sites_in_r²SCAN": [{"neighbours": "4 Ga at 2.45 Å", "Bader_charge_e": -0.67}]}, {"line": "Ga 2p", "atom": "Ga19", "which": "of the Ga at and around the defect, the one with the largest initial-state shift, which is on or near a site of its own, 4.1 Å from the nearest part of the defect", "neighbours_in_r²SCAN": "4 As at 2.44 to 2.50 Å", "Bader_charge_in_r²SCAN_e": 0.66, "against": "the line of Ga in the perfect crystal", "shift_eV": {"r²SCAN": 0.35, "HSE06": 0.36, "PBEsol": 0.32}, "agreement_between_methods": "The three methods agree on the sign. They span 0.04 eV, or 12% of their mean size.", "parts_in_r²SCAN_eV": {"initial_state": 0.36, "screening": -0.01}, "alignment_and_images_included_in_r²SCAN_eV": 0.14, "reference_sites_in_r²SCAN": [{"neighbours": "4 As at 2.45 Å", "Bader_charge_e": 0.67}]}], "structure_in_r²SCAN": {"shape": "One As lies on a 4-fold site of Ga, with 4 As at 2.47 to 2.49 Å. One Zn lies on a 4-fold site of Ga, with 4 As at 2.42 to 2.48 Å. Those two atoms are 4.04 Å apart.", "largest_force_eV_per_Å": 0.02, "triplet_above_the_closed_shell_at_this_structure_and_k_point_eV": 0.79, "nearest_and_most_shifted_atoms": {"columns": "atom, x, y and z (Å from the defect's middle), Bader charge (e), and initial-state shift (eV; As 3d, Ga 2p and Zn 2p) from its own site in the perfect crystal, or for one of the defect's own atoms from its reference. The initial-state shifts of Ga are rough here, with the d shell frozen, which has moved them by up to 0.6 eV, or more than their size", "rows": ["As1 1.427 0.043 1.428 +0.07 +2.39", "Zn2 -1.427 -0.042 -1.427 +0.55 +0.59", "As3 0.004 -1.391 -2.833 -0.67 -0.13", "As4 -2.833 -1.391 0.004 -0.67 -0.13", "As5 -2.801 1.435 -2.800 -0.67 -0.13", "As6 -0.017 1.434 -0.017 -0.41 +0.75", "As7 2.877 1.447 2.877 -0.43 +1.01", "As8 2.854 -1.412 0.003 -0.43 +1.00", "As9 0.003 -1.412 2.854 -0.43 +1.00", "Ga10 1.361 -2.832 -1.458 +0.66 +0.24", "Ga11 -1.458 -2.832 1.361 +0.66 +0.24", "Ga12 -4.218 0.038 -4.217 +0.67 +0.05", "Ga13 -4.238 -2.817 -1.386 +0.67 +0.02", "Ga14 -1.386 -2.817 -4.238 +0.67 +0.02", "Ga15 -1.400 2.865 1.473 +0.66 +0.27", "Ga16 1.473 2.865 -1.400 +0.66 +0.27", "Ga17 4.291 2.878 1.379 +0.66 +0.36", "Ga18 1.484 -2.835 4.286 +0.66 +0.36", "Ga19 4.286 -2.835 1.484 +0.66 +0.36"]}, "references": {"Zn_Ga(-1)": "One Zn lies on a 4-fold site of Ga, with 4 As at 2.44 Å."}, "primitive_cell_Å": ["2.8340 -2.8341 0.0000", "-2.8340 0.0000 -2.8340", "2.8340 2.8341 0.0000"], "supercell_matrix": [[3, 6, 3], [3, 0, 3], [3, 0, -3]], "nearest_image_Å": 17}, "run_times": ["r²SCAN relaxation in VASP, with core levels and a triplet's single point, 2 runs (216 atoms): 802 to 1,626 s each on 16 vCPUs (AMD EPYC).", "r²SCAN relaxation of the perfect cell in VASP, with core levels (216 atoms): 655 s on 16 vCPUs (AMD EPYC).", "r²SCAN single point in VASP, and its Bader charges in critic2, 3 runs (216 atoms): 970 to 1,767 s each on 16 vCPUs (AMD EPYC).", "r²SCAN single points without a core hole and with each, in VASP, from a semilocal warm-up, 5 runs (216 atoms): 730 to 2,121 s each on 16 vCPUs (AMD EPYC, Intel Xeon).", "HSE06 single point without a core hole, in VASP, from a semilocal warm-up, 5 runs (216 atoms): 1,531 to 2,607 s each on 16 vCPUs (AMD EPYC, Intel Xeon).", "HSE06 single point with a core hole, in VASP, from a semilocal warm-up, 6 runs (216 atoms): 1,613 to 3,114 s each on 16 vCPUs (AMD EPYC, Intel Xeon).", "PBEsol single points without a core hole and with each, in VASP, from a semilocal warm-up, 5 runs (216 atoms): 385 to 1,292 s each on 16 vCPUs (AMD EPYC).", "PBEsol single point without a core hole, in VASP, from a semilocal warm-up (216 atoms): 140 s on 16 vCPUs (Intel Xeon)."]}